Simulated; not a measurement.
{"film": "amorphous Ga–Zn oxide (Ga:Zn = 1:1)", "defect": "one H in an oxygen vacancy", "method": "Plane-wave PAW DFT in VASP 6.6.1, with the potentials In_d, Ga_d_GW, Zn, O and H, at 450 eV, in a periodic amorphous cell of about 72 metal atoms, made self-consistent at the one k-point (¼, ¼, ¼). Each run begins with a rough one in PBEsol, which in a charged cell gives a BRMIX warning, as it starts from neutral atoms. Every run is a single point at a structure that r²SCAN relaxed in our DFT code, in a cell that a learned potential had quenched. A defect's structure is a minimum from a search about one site. It needn't be the lowest there, nor its charge the stable one. The cell has one defect for about 100 O, and a uniform background cancels any charge. Its O are matched to the perfect film's by the least movement, which also names any vacant site, and a distance from the defect is from the nearest of that site and its H. r²SCAN and LAK are meta-GGAs, and HSE06 is a screened hybrid. A quadrupole coupling, as NMR sees it, is C_Q = eQV_zz/h, where V_zz is the largest principal value in size of the electric field gradient at the nucleus, with the atoms at rest and no spin. η is that tensor's asymmetry, from 0 to 1, and near 1 the sign of C_Q means little. Q is 2.85783 for ²H, −25.58 for ¹⁷O, 772 for ¹¹⁵In, 107 for ⁷¹Ga and 122 for ⁶⁷Zn, in mb (Pyykkö, Mol. Phys. 116, 1328, 2018), the last good to 8%. The cores are frozen, so their polarisation is left out. The atoms described are any H, any hydroxyl's O, the nearest metal to any H on metal and, where electrons are trapped, the nearby metal or pair of metals whose spheres gain most s electrons in r²SCAN. Beside an H, those must also match the metals that hold the electrons in our DFT code. If that leaves no O or no metal, the most changed one is added, which is that within 4 Å whose 1s level the defect moves most, up or down. In, Ga and Zn count as bonded to O within 2.65, 2.35 and 2.5 Å, and to H within 2.45, 2.2 and 2.25, and H to O within 1.3.", "film's_making": "The film is modelled by 8 cubic, periodic and stoichiometric cells of 162 atoms, with no surface and no hydrogen of their own. A learned potential cooled each from a melt, at 10 K/ps from 1,900 to 700 K, at no pressure. r²SCAN relaxed the cells to zero pressure, though a cube keeps a shear stress of about 1 GPa, and aged them: it put a vacancy (neutral, and +2) or a proton at each O, or a hydride beside each metal atom, relaxed, undid that and relaxed again, and kept any form that was over 0.04 eV lower with no O–O or metal–metal bond. A wider search can still find lower ones. A sputtered or ALD film isn't made so, and its structure may differ.", "known_errors": "Against PySCF's r²SCAN with all electrons in 11 small molecules, the gradients at In, Ga and Zn were on average 10 to 12% too small with the usual potentials, and 2 to 4% with semicore ones, which free the next s and p shells. With either they were about 4% too small at O, and 3% too large at H. In four cells of amorphous InGaZnO₄, semicore potentials raised In's by 10%, Ga's by 9% and Zn's by 4%. No value here is corrected for that. In five defects' cells with the usual potentials, a cutoff of 600 eV or four k-points moved an element's in r²SCAN by under 1% on average. No larger cell was tried, and no second code has repeated a film.", "lab_check": "Against seven measured couplings of Zn, Ga and O in crystalline oxides and hydroxides, r²SCAN's median miss was 20%, which misses our bar of 15%, LAK's 20% and HSE06's 18%. r²SCAN's were 20 to 26% too small at three Ga, 43% at the one Zn, and up to 17% too large at three O. With semicore potentials, which we tried afterwards, its median miss was 18%. We found none at In or H, or in a film.", "series": "Quadrupole couplings: single H atoms in oxygen vacancies in amorphous Ga–Zn oxide (Ga:Zn = 1:1)", "cell": {"name": "cell 3, site 89", "atoms_with_no_defect": "Ga36 Zn36 O90", "side_Å": 12.71, "film's_density_g/cm³": 5.17}, "charge": "+1", "hydrogen_is": "H on metal", "metals_about_the_vacant_site_in_the_perfect_film": "GaZn3", "atoms_within_4_Å_of_the_defect_or_described_below,_by_their_numbers_in_this_cell,_xyz_in_Å": "the vacant site: 0.16 0.15 -0.16; H 161: 0.00 0.00 0.00; Ga 14: -0.80 -1.03 0.91; Zn 58: -0.46 2.10 0.26; Zn 36: 0.34 -0.36 -2.78; Ga 16: -2.48 0.13 -1.22; O 154: -2.62 -0.88 0.41; O 108: -2.05 1.79 -0.68; O 141: -0.38 -0.81 2.69; O 145: -1.44 -1.06 -2.22; O 107: -0.47 -2.81 0.33; O 95: -1.00 1.74 2.07; O 120: 1.96 0.94 1.98; O 147: 1.46 -1.79 -1.95; O 119: 1.09 2.96 -0.45; Zn 60: 2.56 1.98 0.37; Ga 1: 0.43 0.89 2.93; Ga 21: 1.30 -2.86 -0.44; O 73: -0.17 1.39 -3.13; O 153: 3.43 0.35 -0.22; Zn 45: 2.93 -0.69 1.39; O 83: 2.20 -2.39 1.05; Zn 42: 3.34 -0.86 -1.66; Zn 65: 0.59 3.07 -2.43", "nuclei": [{"nucleus": "²H of atom 161", "is": "an H on metal", "neighbours_(and_how_many_O_each_metal_has)": "Ga at 1.59 Å (3 O), Zn at 2.17 Å (3 O); nearest O at 2.80 and 2.81 Å", "C_Q_MHz": {"r²SCAN": 0.067, "LAK": 0.07, "HSE06": 0.068}, "η": {"r²SCAN": 0.13, "LAK": 0.12, "HSE06": 0.14}}, {"nucleus": "¹⁷O of atom 141", "is": "the most changed O within 4 Å", "neighbours_(and_how_many_O_each_metal_has)": "Ga at 1.84 Å (3 O), Ga at 1.90 Å (4 O), Zn at 1.96 Å (4 O)", "from_the_defect_Å": 2.84, "in_the_perfect_film": "Ga at 1.80 Å (4 O), Zn at 1.90 Å (4 O), Ga at 1.95 Å (5 O)", "moved_from_there_Å": 0.19, "in_the_perfect_film_in_r²SCAN": {"C_Q_MHz": 5.18, "η": 0.55}, "C_Q_MHz": {"r²SCAN": 5.78, "LAK": 5.37, "HSE06": 6.01}, "η": {"r²SCAN": 0.54, "LAK": 0.59, "HSE06": 0.53}}, {"nucleus": "⁷¹Ga of atom 14", "is": "the nearest metal to an H on metal", "neighbours": "O at 1.84, 1.90 and 1.90 Å; H at 1.59 Å; nearest metal Ga at 2.95 Å", "from_the_defect_Å": 1.59, "in_the_perfect_film": "O at 1.80, 1.83, 1.90 and 1.91 Å; nearest metal Ga at 2.95 Å", "moved_from_there_Å": 0.1, "in_the_perfect_film_in_r²SCAN": {"C_Q_MHz": 14.6, "η": 0.94}, "C_Q_MHz": {"r²SCAN": 15.8, "LAK": 15.9, "HSE06": 16.4}, "η": {"r²SCAN": 0.57, "LAK": 0.57, "HSE06": 0.57}}], "other_atoms_within_4_Å": {"columns": "the atom (and its neighbours), its distance from the defect in Å, C_Q in MHz in the perfect film in r²SCAN, the same here in r²SCAN, LAK and HSE06, and η here in r²SCAN", "rows": ["Zn 58 (3 O and 1 H, was 4 O) 2.10 23.9 49.0 49.7 49.6 0.25", "Zn 36 (4 O) 2.67 -18.5 32.9 33.2 33.3 0.84", "Ga 16 (4 O) 2.76 22.9 20.1 20.1 21.1 0.63", "O 154 (Ga3) 2.80 5.89 5.90 5.49 6.11 0.33", "O 108 (GaZn2) 2.80 4.76 5.56 5.17 5.75 0.75", "O 145 (Ga2Zn) 2.85 5.43 5.52 5.13 5.69 0.55", "O 107 (Ga3) 2.86 5.95 6.06 5.74 6.23 0.29", "O 95 (Ga2Zn) 2.88 6.13 5.78 5.40 5.92 0.62", "O 120 (GaZn2) 2.91 3.21 3.94 3.73 4.01 0.65", "O 147 (GaZn3) 2.93 2.93 3.45 3.25 3.56 0.64", "O 119 (Zn4) 2.98 -2.67 2.47 2.28 2.57 0.31", "Zn 60 (4 O) 3.07 36.5 23.0 23.5 23.5 0.84", "Ga 1 (4 O, was 5 O) 3.09 14.2 25.0 25.0 25.8 0.23", "Ga 21 (4 O) 3.17 13.9 14.1 14.1 -14.7 0.98", "O 73 (GaZn2) 3.24 5.27 5.41 5.11 5.55 0.79", "O 153 (Zn4) 3.28 -1.40 -2.16 -1.99 -2.28 0.55", "Zn 45 (4 O) 3.28 -17.9 -16.1 -16.4 -16.9 0.53", "O 83 (GaZn2) 3.42 4.83 4.85 4.47 5.01 0.24", "Zn 42 (4 O) 3.66 18.0 14.7 14.9 15.2 0.91", "Zn 65 (4 O) 3.72 -13.2 -15.4 -15.5 -15.9 0.89"]}, "run_times": ["r²SCAN ground state, with core levels and field gradients, in VASP, 2 runs (162 atoms): 385 to 497 s each on 16 vCPUs (AMD EPYC, Intel Xeon).", "LAK ground state, with core levels and field gradients, in VASP (162 atoms): 458 s on 16 vCPUs (Intel Xeon).", "HSE06 ground state, with core levels and field gradients, in VASP (162 atoms): 3,325 s on 16 vCPUs (AMD EPYC)."]}